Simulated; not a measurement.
{"formula": "CsCeCoS3", "space_group": "Cmcm", "property": "plasma frequency and Fermi velocity", "method": {"name": "r²SCAN+rVV10", "program": "The DFT code and BoltzTraP2 26.3.1", "known_error": "In our tests on 28 metals, its plasma frequencies missed the measured ones by 13% in the median and were mostly too high, most of all in the magnets Fe and FeSn, at 1.7 and 2.6 times the measured."}, "notes": ["BoltzTraP2 interpolated the bands from 327 irreducible k-points. The sums over the Fermi surface are at 300 K, without spin–orbit coupling. The plasma frequency is Drude's, unscreened. All electrons are taken to have one mean free path λ, which isn't calculated. Correlations that make electrons heavier are left out.", "These are the figures of the magnetic order that is given, and can change much with that order.", "Where Ce's 4f states lie at the Fermi level, their correlation can make the real velocity and plasma frequency far lower.", "The remaining notes are on the crystal's structure and ground state.", "r²SCAN leaves the 4f electron of trivalent Ce at the Fermi level, which can make an insulator a metal. A partly filled 4f shell has several states in r²SCAN, and a calculation can end in one that is up to 0.1 eV per atom above the lowest.", "Without a U, r²SCAN+rVV10 can turn an insulating sulfide or selenide with moments into a metal, as r²SCAN did GaV₄S₈ in our tests, though most such metals had no gap in HSE06 either.", "r²SCAN+rVV10 can give a metal moments that are too large, or that the real one lacks, and can choose the wrong order."], "caution": "Some of these results are doubtful; see the notes after them.", "values": {"plasma_frequency_eV": 0.6, "rms_fermi_velocity_1e5_m_per_s": 1.04, "resistivity_times_mean_free_path_1e-16_ohm_m2": 147, "lowest_plasma_frequency_eV": 0.07, "highest_plasma_frequency_eV": 0.97, "resistivity_times_mean_free_path_along_best_axis_1e-16_ohm_m2": 55.9, "resistivity_times_mean_free_path_along_worst_axis_1e-16_ohm_m2": null, "spin_polarisation_of_current_percent": -100}, "structure": {"cell": {"a": 4.037, "b": 15.207, "c": 10.627}, "sites": [["Cs", "4c", 0, 0.2641, 0.25], ["Ce", "4a", 0, 0, 0], ["Co", "4c", 0, 0.5372, 0.25], ["S", "4c", 0, 0.9505, 0.25], ["S", "8f", 0, 0.3833, 0.5684]], "relaxed_in": "r²SCAN+rVV10", "starting_structure": "a calculated one from the Alexandria database"}, "ground_state": {"method": "r²SCAN+rVV10", "program": "dft", "energy_above_hull_meV_per_atom": 0, "magnetic_order": "ferrimagnetic"}, "notes_on_the_results": {"notes": ["The plasma frequency is 0.97 eV along a, 0.36 along c and 0.07 along b, with a root mean square of 0.60.", "The resistivity times λ is 55.9 × 10⁻¹⁶ Ω m² along a, 426 along c and 7500 along b, with a harmonic mean of 147. A product of over 999 isn't given as a value, since it is only rough, and the k-mesh's noise can make it far too low.", "The mean plasma frequency is 0.00 eV for the majority spin and 0.60 eV for the minority spin, which add in squares. In these sums the two spins have 0.00 and 0.34 states per eV and atom. With one relaxation time, the current's spin polarisation is 100%, in favour of the minority spin.", "A plasma frequency under 0.2 eV may be mostly the k-mesh's noise."]}, "run_times": {"this_property": ["r²SCAN+rVV10 single point with band energies, 5 runs (12 atoms, 288 k-points, spin-polarised): from 19 s (bands at 144 k-points) to 62 s (bands at 320 k-points) on 16 vCPUs, summing to 3.7 min.", "BoltzTraP2, band interpolation and Boltzmann transport, 3 runs (12 atoms, 5 bands): from 2 s (64 irreducible k-points) to 2 s (327 irreducible k-points) on 4 vCPUs (AMD EPYC), summing to 6 s.", "Together these used 60 vCPU-minutes."]}}